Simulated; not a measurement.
{"film": "amorphous In–Zn oxide (In:Zn = 5:1)", "defect": "one added H", "series": "Added H atoms in amorphous In–Zn oxide (In:Zn = 5:1), from site to site", "method": "Plane-wave PAW DFT in our DFT code, at the one k-point (¼, ¼, ¼) and at the film's own fixed lattice. r²SCAN found the structures, with the middle of a smooth cutoff at 330 eV in the searches and then at 540 eV. HSE06, DD-PBE0 and HISS are single points at those structures, at 510 eV. DD-PBE0 has 1/ε∞ = 0.244 of exact exchange, by the film's calculated ε∞, and HISS is a double range-separated hybrid. An even number of electrons was relaxed without spin, and then tested for a lower magnetic state in r²SCAN, but in the hybrids only at saddles with a narrow gap. \"HSE06, relaxed\" is no single point, but has each structure converged again in HSE06. At each charge DFT relaxed starting structures about the site, and for a full shell that stayed there a learned potential proposed more. The lowest form at the site was taken, which needn't be the lowest in the cell. Where hops were searched, it then settled, step by step, into any lower minimum that it reaches with its electrons kept, either over less than 0.2 eV or, if that minimum is no hop away, by a way no higher than its lowest hop. Values are for the settled form unless they say otherwise. H was searched throughout one sphere, of radius 3.5 Å about an O, so its forms lie at different places. At +1 it's a hydroxyl. At −1 it was searched as H⁻ on metal, and separately as a hydroxyl beside two electrons that metals trap within 4.2 Å of the H, and a level takes the lower of those in each method unless it says otherwise. That second search mostly began by drawing two metals together as the O between them made way. It had no learned potential, hops or settling, so how fast its form arises is unknown, and charge 0 wasn't started from it. A formation energy has the Fermi level at the conduction edge, counts O from ½O₂ and H from ½H₂ at rest, and has Kumagai and Oba's correction for a charge's images. A level (q/q′) is the Fermi level at which those charges tie. Levels are counted from the same method's conduction edge in the perfect cell, with its atoms at rest, so a negative one is in the gap and a positive one in the band. That edge is at Γ, from a 2×2×2 mesh. Electrons that spread over more than a quarter of the atoms are the band's, and give no value. Atoms' shares and charges, lengths and harmonic wavenumbers are r²SCAN's. A free energy adds the ideal gas and three modes for each atom that comes or goes, and no other change in the film's vibrations or edges. To see whether the glass itself had relaxed, each full shell's form was undone, with any missing O put back in the best of up to 25 holes. A form one hop away wasn't, and may include such a gain. It's the end of one of the lowest few hops, and others may end lower. In, Ga and Zn count as bonded to O within 2.65, 2.35 and 2.5 Å, and to H within 2.45, 2.2 and 2.25. A bond to O is broken or made if it passes that by 0.15 Å on both sides. Coordinates are in Å from the O, the vacant site, the H or the middle of two H.", "film's_making": "The film is modelled by 7 cubic, periodic and stoichiometric cells of 174 atoms, with no surface and no hydrogen of their own. A learned potential cooled each from a melt, at 30 K/ps from 1,900 to 700 K, at no pressure. Most compositions were cooled more slowly, but those like this one then tend to crystallise. 1 more of this film's cells was dropped for beginning to crystallise. r²SCAN relaxed the cells to zero pressure, though a cube keeps a shear stress of about 1 GPa, and aged them: it put a vacancy (neutral, and +2) or a proton at each O, or a hydride beside each metal atom, relaxed, undid that and relaxed again, and kept any form that was over 0.04 eV lower with no O–O or metal–metal bond. A wider search can still find lower ones. A sputtered or ALD film isn't made so, and its structure may differ.", "known_errors": "At 34 sites r²SCAN's search was repeated with twice the effort and another seed. Of their 60 forms, 49 kept their energy within 0.05 eV. Seven came out lower, by up to 0.4 eV (about 30% of r²SCAN's gap), and four higher, by up to 0.75. Forms in five compositions were relaxed again in cells eight times as large, in r²SCAN at the lower cutoff and with no new search. Some bare vacancies then gave their electrons to the band, and fell by 0.4 to 1.5 eV (30% of r²SCAN's gap or more), so the small cell can hold forms that a film wouldn't. They were all three neutral ones whose filled level lay within 0.3 eV of the conduction edge, three of 13 from there to 0.7, and seven of nine at +1 within 0.6, but none of 13 deeper forms. With electrons kept at the defect, 39 levels moved by 0.05 eV (root mean square; 4% of that gap), and 81 formation energies by 0.06, but 20 others, in which more than five atoms move over 0.5 Å, by 0.18 (15%). At the same structures, 16 r²SCAN levels differed in VASP by 0.04 eV, and 40 formation energies by 0.07 (root mean squares; 3 and 5% of the gap). From each method's conduction edge, 29 levels lay on average 0.57 eV higher in r²SCAN than in the RPA with G₀W₀'s edge, and 0.40 higher in HSE06 (19 and 14% of G₀W₀'s gap). DD-PBE0's and HISS's differed from the RPA's by 2 and 5% of it (root mean squares), though their gaps are 17% wider. Those tests were made before the hydroxyl was searched at −1. With about twice the starts its energy stayed within 0.05 eV at 17 of 24 sites, fell at six, by up to 0.3 eV (about 25% of r²SCAN's gap), and rose at one, by 0.4. A site then also starts from the whole cell's other minima, which lowered about one in eight, by a median of 0.3 eV and up to 1.2. Others may be missed by as much. In cells eight times as large, 20 forms with two electrons trapped beside one H were relaxed again too. Five of the nine whose filled level lay over r²SCAN's conduction edge or within 0.3 eV of it gave them to the band, but none of 11 deeper ones. With their electrons kept, their levels moved by 0.05 eV (root mean square; 3% of r²SCAN's gap). With the hydroxyl, 13 r²SCAN levels differed in VASP by 0.02 eV (2% of the gap), and 11 lay on average 0.57 eV over the RPA's, HSE06's 0.36 over, DD-PBE0's 0.04 under and HISS's 0.06 over (19, 12, 1 and 2% of G₀W₀'s gap). The correction for images puts its whole charge at the H, which by a model of two point charges lowers its level by about 0.02 eV.", "lab_check": "We found no measured thermodynamic level or formation energy of this defect in an amorphous film, so those and their trends with composition are unchecked. r²SCAN and HSE06 make H a shallow donor in crystalline ZnO, In₂O₃ and β-Ga₂O₃, as H or muonium is observed to be, while DD-PBE0 and HISS put its (+1/−1) level 0.3 eV under β-Ga₂O₃'s conduction edge. In dense amorphous InGaZnO₄ each method makes the lowest H⁺ stabler than the lowest H⁻ up to the conduction edge, in all eight cells, and in HSE06 no neutral atom was stable at any of 58 sites, as measured carriers and muons imply. A hydroxyl beside two trapped electrons, which was searched after that check, is stabler than the cell's lowest H⁺ at the edge in one of them in DD-PBE0 and HISS, and in none in r²SCAN or HSE06. With no bar set, H⁻'s filled level there (at the 50 or so sites where it stood out from the valence band) was on average 27% shallower in HSE06 than a measured state that grows with H but may be OH's, and 3 to 6% deeper in HISS and DD-PBE0. Five of hydrogen's harmonic wavenumbers in crystalline ZnO and In₂O₃ were 5.3% from measured ones in r²SCAN (root mean square, with the stretches' anharmonicity taken out), which just misses our bar of 5%. HSE06's gap of amorphous InGaZnO₄ is 21% under measured ones, and DD-PBE0's and HISS's are 8 to 9% over.", "cell": {"atoms": "In60 Zn12 O102", "side_Å": 13.24, "film's_density_g/cm³": 6.63}, "site": "cell 5, site 156, an O that was chosen at random, apart from its cell's others", "cell's_gap_eV": {"r²SCAN": 0.74, "HSE06": 1.79, "DD-PBE0": 2.41, "HISS": 2.68, "HSE06, relaxed": 1.85}, "calculated_static_permittivity_in_the_correction": 15.4, "charges": [{"charge": "+1", "starting_structures": "59, of which 10 went to another place or bonding", "hydrogen_is": "a hydroxyl", "hydrogen": [{"nearest_O_Å": 0.983, "next_O_Å": 1.95, "between_those_O_Å": 2.91, "nearest_O's_metals": "In at 2.15 Å (5 O), In at 2.23 Å (5 O), In at 2.44 Å (6 O)", "Bader_charge_e": 0.6}], "from_the_chosen_site_Å": 3.01, "film's_change": {"furthest_move": "In by 0.28 Å"}, "atoms_within_3.5_Å_xyz": "H 0.00 0.00 0.00; O -0.15 0.71 0.66; O -0.21 -1.55 -1.17; In -1.58 -0.10 2.06; O 1.95 1.01 -1.56; In 2.26 -1.02 -1.24; In 1.40 2.26 1.10; In -1.60 2.37 -0.37; O 2.16 -2.04 0.51; In -1.53 -0.70 -2.58; O -0.01 -1.22 2.89; O -2.37 1.04 -1.79; O 0.32 3.11 -0.45; O -2.89 1.13 0.89; In -1.74 -2.77 -0.14; In 1.98 -1.11 2.41; O -2.54 -1.81 1.49; O 2.83 0.85 1.81", "H's_wavenumbers_cm⁻¹": [3391, 954, 803], "formation_energy_eV": {"r²SCAN": -1.34, "HSE06": -1.22, "DD-PBE0": -0.94, "HISS": -0.88, "HSE06, relaxed": -1.17}, "of_which_the_images'_correction_in_r²SCAN_eV": 0.1, "to_add_for_a_free_energy_eV": {"for its H, against 0.05 bar of H₂": {"100 °C": 0.44, "250 °C": 0.56}}}, {"charge": "0", "searched_without": "any start from the hydroxyl beside trapped electrons, which with one electron may be a form too, and the lowest", "starting_structures": "2, of which 1 trapped their charge elsewhere in the film and 1 gave electrons to the conduction band", "no_form": "r²SCAN found none here, and the hybrids weren't tried."}, {"charge": "−1", "searched_as": "H⁻ on metal", "starting_structures": "45, of which 6 went to another place or bonding and 16 gave electrons to the conduction band", "hydrogen_is": "H on metal", "hydrogen": [{"nearest_O_Å": 2.603, "its_metals": "In at 1.94 Å (5 O), In at 1.99 Å (5 O)", "Bader_charge_e": -0.48}], "from_the_chosen_site_Å": 5.15, "film's_change": {"furthest_move": "O by 1.21 Å", "move_over_0.5_Å": "2 O", "bonds_broken": "2 In–O", "bonds_made": "4 In–O"}, "atoms_within_3.5_Å_xyz": "H 0.00 0.00 0.00; In -0.35 0.10 1.91; In -0.70 -1.25 -1.38; O -2.37 0.11 1.08; O 0.59 -0.13 -2.68; O 0.40 -2.03 1.84; O -0.75 2.59 -0.85; O 1.15 -2.29 -1.26; In 0.69 1.82 -2.15; O 1.43 1.18 2.29; O 2.52 1.20 -1.01; In -2.69 1.34 -0.58; O -2.28 0.07 -2.21; O -1.77 -2.64 -0.27; In 2.52 -0.83 -1.96; In 3.12 0.80 1.07", "H's_wavenumbers_cm⁻¹": [1288, 853, 684], "highest_filled_Kohn–Sham_level_with_over_8%_on_H,_where_near_or_over_the_valence_edge_eV": {"HSE06": -1.63, "DD-PBE0": -2.25, "HISS": -2.44, "HSE06, relaxed": -1.68}, "formation_energy_eV": {"r²SCAN": 1.75, "HSE06": 1.56, "DD-PBE0": 1.28, "HISS": 1.09, "HSE06, relaxed": 1.52}, "of_which_the_images'_correction_in_r²SCAN_eV": 0.05, "to_add_for_a_free_energy_eV": {"for its H, against 0.05 bar of H₂": {"100 °C": 0.29}}}, {"charge": "−1", "searched_as": "a hydroxyl beside two trapped electrons", "starting_structures": "99, of which 81 gave electrons to the conduction band, 4 trapped their charge elsewhere in the film and 1 went to another place or bonding", "hydrogen_is": "a hydroxyl", "hydrogen": [{"nearest_O_Å": 0.973, "next_O_Å": 2.41, "between_those_O_Å": 3.39, "nearest_O's_metals": "In at 2.24 Å (6 O), In at 2.30 Å (6 O), In at 2.32 Å (5 O)", "Bader_charge_e": 0.59}], "trapped_electrons": {"of_the_highest_filled_level": "In with 4 O has 14% (and gains 0.43 e), In with 4 O has 13% (and gains 0.44 e)", "closest_of_those_metals": "In–In at 2.83 Å, against 3.12 in the perfect film"}, "from_the_chosen_site_Å": 2.4, "film's_change": {"furthest_move": "O by 2.56 Å", "move_over_0.5_Å": "5 O, 3 In and 1 Zn", "bonds_broken": "9 In–O and 1 Zn–O", "bonds_made": "7 In–O and 1 Zn–O"}, "atoms_within_3.5_Å_xyz": "H 0.00 0.00 0.00; O 0.83 -0.15 -0.49; O -2.05 0.41 1.21; In 2.39 -0.20 1.11; O 0.95 0.90 2.35; In 1.94 1.49 -1.70; O 1.20 -1.76 2.13; In 1.60 -2.07 -1.51; O -0.22 -1.80 -2.68; In 0.67 2.82 1.60; O 2.81 1.74 0.34; In -0.77 0.08 -3.24; In -2.92 1.65 -0.18; Zn 0.08 -0.61 3.31; O -2.54 0.60 -2.22; O 0.31 1.73 -2.94", "H's_wavenumbers_cm⁻¹": [3611, 780, 736], "trapped_electrons'_Kohn–Sham_level_eV": {"r²SCAN": 0.18, "HSE06": -0.17, "DD-PBE0": -0.74, "HISS": -0.47}, "formation_energy_eV": {"r²SCAN": 0.89, "HSE06": 0.76, "DD-PBE0": 0.5, "HISS": 0.55}, "of_which_the_images'_correction_in_r²SCAN_eV": 0.01, "relaxed_at_+1,_in_r²SCAN_at_the_lower_cutoff": {"over_the_form_given_at_+1_eV": 1.29, "film's_furthest_atom_from_its_first_place_Å": 2.51}}], "level_(+1/−1)_from_the_conduction_edge_eV": {"r²SCAN": 1.12, "HSE06": 0.99, "DD-PBE0": 0.72, "HISS": 0.72}, "that_level_with_each_form_at_−1_eV": {"searched as H⁻ on metal": {"r²SCAN": 1.55, "HSE06": 1.39, "DD-PBE0": 1.11, "HISS": 0.99, "HSE06, relaxed": 1.35}, "searched as a hydroxyl beside two trapped electrons": {"r²SCAN": 1.12, "HSE06": 0.99, "DD-PBE0": 0.72, "HISS": 0.72}}, "stable_charge_at_the_conduction_edge,_before_any_hop": {"r²SCAN": "+1", "HSE06": "+1", "DD-PBE0": "+1", "HISS": "+1"}, "those_methods_agree_on_it": true, "repeats": [{"method": "Exact exchange with RPA correlation in our DFT code, on r²SCAN's orbitals, with a screening cutoff of 200 eV and at the same k-point and structures. The program warns of so coarse a mesh, but in one InGaZnO₄ cell a 2×2×2 one moved a level and two barriers by under 0.01 eV (about 1% of a barrier). The gap and the edge are G₀W₀'s, on r²SCAN, with a 2×2×2 mesh and a screening cutoff of 100 eV, and the images' correction is r²SCAN's.", "cell's_gap_eV": 2.06, "level_(+1/−1)_with_the_first_form_at_−1,_from_the_conduction_edge_eV": 1.01}], "notes": ["In the first form at −1, it settled outside the places or the bonding that were searched, and the values are for where it went.", "In the first form at −1, the film doesn't go back once the defect is undone, but in r²SCAN stays 0.26 eV over where it began.", "In the second form at −1, in r²SCAN and HSE06, the highest filled level lies over the conduction edge or within 0.3 eV of it, so in a larger cell the band may take its electrons.", "In the second form at −1, relaxing in HSE06 led to another structure, with a move of 0.6 Å, so that has no value.", "In the second form at −1, the film doesn't go back once the defect is undone, but in r²SCAN stays 1.39 eV over where it began."], "note_on_the_runs": "A run of rough relaxations has up to four, with the time of all and the steps of the longest.", "run_times": ["rough r²SCAN relaxations of a search, in our DFT code, 33 runs (174 to 175 atoms): 65 to 601 s each on 8 vCPUs (AMD EPYC, Intel Xeon).", "relaxations with a learned potential, and not DFT, 2 runs (175 atoms): 6 to 9 s each on one shared H100.", "r²SCAN relaxation and single point, in our DFT code, 6 runs (174 to 175 atoms): 179 to 543 s each on 8 vCPUs (AMD EPYC, Intel Xeon).", "single points in HSE06, DD-PBE0, HISS, with the search for lower states, in our DFT code, 3 runs (174 to 175 atoms): 38 to 54 s each on one H200.", "HSE06 relaxation and single point, in our DFT code, 3 runs (174 to 175 atoms): 20 to 21 s each on one H200.", "r²SCAN force constants by finite differences, in our DFT code, 3 runs (175 atoms): 279 to 811 s each on 8 vCPUs (AMD EPYC, Intel Xeon).", "the molecule H₂ in each method, in our DFT code (2 atoms): 63 s on one H200.", "rough r²SCAN relaxations of a search, in our DFT code, 28 runs (174 to 175 atoms): 137 to 1,721 s each on 4 vCPUs (AMD EPYC, Intel Xeon).", "single points in HSE06, DD-PBE0, HISS, with the search for lower states, in our DFT code (175 atoms): 2,366 s on 16 vCPUs (Intel Xeon).", "HSE06 relaxation and single point, in our DFT code (175 atoms): 1,638 s on 16 vCPUs (Intel Xeon).", "single point with r²SCAN, then GW, in our DFT code (174 atoms): 43 s on one H200.", "single point with r²SCAN, then the RPA, in our DFT code, 2 runs (175 atoms): 99 to 107 s each on one H200.", "single points in r²SCAN, HSE06, DD-PBE0, HISS, with the search for lower states, in our DFT code (174 atoms): 153 s on one H200.", "single points in HSE06, with the search for lower states, in our DFT code (174 atoms): 43 s on one H200."]}